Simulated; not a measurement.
{"material": "amorphous SiO₂/largely crystalline HfO₂ with an oxide layer of 75% Ge and 25% Mg", "family": "dipole layers between amorphous silica and largely crystalline hafnia", "design": {"dopant": "Mg", "codopant": "Ge", "share": 75}, "added_cations_1e14_per_cm2": {"Ge": 5.44, "Mg": 1.81}, "method": "Learned potentials made this structure. NEP89 quenched the two films, and PET-MAD relaxed them, and then, with every mass set to 25 u, melted the middle of the stack at 5000 K, held it at 3200 K for 4.5 ps, cooled it to 1400 K in 9 ps and then to 100 K, and relaxed it. r²SCAN at 500 eV (PAW, Γ point, dipole correction) then relaxed it for up to 12 steps, towards 0.12 eV/Å. Atoms tagged 0 stayed where the potentials put them, and those tagged 2 moved as one body. The undoped stacks' and crystalline oxides' values were calculated beforehand in the DFT code, with the same PAW files. A threshold shift is the vacuum step of a blank, which is the same stack with a layer of HfO₂, less this stack's.", "check_against_measurements": "This method missed its check: for six elements, differences between mean shifts were 0.32 V off, where 0.25 was allowed and predicting no change gives 0.44. That supports a large change's direction, and not its size. The other quantities are unchecked. No measured shift was compared for Ge.", "limits": "There is no silicon channel, gate metal or fixed charge, and the layer was put at the interface by hand. The potentials have no explicit long-range electrostatics. PET-MAD's energies favour large dipoles more than r²SCAN's do, so it probably exaggerates differences between layers. The slab's free faces can set its gap. The melt's height is fixed by an assumed volume for each oxide, which the added thickness mostly repeats.", "note": "This is one small glass. Its step scatters from glass to glass by 0.6 to 1.2 V, depending on the layer, so only the mean of many is a prediction. A state's shares are as the DFT code divides it among the atoms, and another division would give other shares.", "zero_of_the_shifts": "The blank only adds HfO₂ to HfO₂, which should shift nothing, yet its vacuum step lies 0.26 ± 0.05 V from that of the stack with no layer, for an unknown cause. So the zero of these shifts is unsure by about that much, and those from the blank were mostly more negative than the measured ones. This layer's mean shift is negative from the blank and positive from the stack with no layer, so the calculation doesn't show which way it moves a threshold.", "threshold_shift_of_all_cells_V": {"mean": -0.193, "standard_error": 0.07, "cells": 127, "mean_from_the_stack_with_no_layer": 0.063}, "r2SCAN": {"vacuum_step_hafnia_less_silica_eV": -1.421, "slab_gap_eV": 3.871, "highest_filled_state_shares": {"O": 0.95, "Si": 0.03, "Hf": 0.01, "Ge": 0.0, "Mg": 0.01}, "lowest_empty_state_shares": {"O": 0.47, "Si": 0.0, "Hf": 0.43, "Ge": 0.09, "Mg": 0.0}, "threshold_shift_V": -0.205, "largest_force_left_eV_per_angstrom": 0.105, "dopants": {"Ge": {"effective_coordination_number": 4.02, "oxygen_bond_angstrom": 1.771, "share_of_its_oxygens_on_Si": 0.22, "share_of_its_oxygens_on_Hf": 0.7}, "Mg": {"effective_coordination_number": 3.09, "oxygen_bond_angstrom": 1.957, "share_of_its_oxygens_on_Si": 0.67, "share_of_its_oxygens_on_Hf": 0.0}}, "Si_O_Si_bridges": 41, "oxygens_on_one_Si": 14, "O_O_bonds": 0}, "structure_from_the_learned_potentials": {"cell_angstrom": [10.5, 10.5, 29.0], "elements": "O Si O O O O O O O O O O O Si Si Si O O Si Si O O O O Si Si O Si Si O Si O Si O O O O Si O Si Si O O O Si O O O O O Si O O O O O O O Si O Si O Si O O Si Si Si Si O O O O Hf O O O Hf O O O Hf O O Hf O O Hf Hf O O Hf O O O O Hf O O O O Hf Hf O Hf O Hf Hf O Hf O O O Hf O O Hf O O Hf O O O Hf Hf O Hf O O O O Hf Hf O O Hf O O O O O Hf O O O Ge Ge O O O Ge O O O Ge O Ge O O Ge O O Mg O Mg O", "tags": "1001100011101111001100100000111001101100011111010110100111100001110011001211212221112211222111111221212222212112122211212211211122122112211122211111111111111111111111", "positions_angstrom": [[1.197, 7.669, 16.015], [8.002, 7.991, 6.2], [7.133, 3.147, 7.571], [7.59, 6.73, 9.658], [2.612, 4.336, 10.758], [8.863, 3.274, 5.664], [6.727, 7.056, 5.814], [1.797, 2.548, 8.65], [8.644, 6.204, 12.406], [3.584, 3.482, 13.641], [2.984, 6.88, 11.127], [3.029, 1.208, 6.736], [9.27, 0.572, 17.635], [6.262, 9.412, 11.774], [1.64, 3.264, 11.469], [2.169, 3.807, 14.291], [7.755, 9.486, 5.539], [6.931, 1.698, 5.314], [5.182, 3.791, 13.353], [3.255, 8.13, 12.141], [6.109, 5.636, 7.946], [7.339, 0.576, 7.675], [7.411, 8.409, 12.388], [2.779, 5.827, 8.552], [5.842, 5.8, 6.359], [6.678, 1.872, 8.442], [9.803, 2.257, 8.119], [6.895, 0.259, 6.116], [4.847, 9.301, 9.641], [2.055, 5.32, 14.868], [8.908, 7.751, 11.989], [10.271, 7.116, 8.332], [10.006, 3.238, 6.801], [2.098, 9.232, 11.713], [5.446, 5.33, 13.16], [5.298, 10.439, 6.118], [5.588, 2.942, 12.002], [6.755, 1.897, 11.686], [10.113, 4.796, 7.246], [2.876, 5.554, 6.952], [8.895, 7.682, 8.99], [7.047, 1.945, 10.048], [1.128, 3.919, 12.924], [6.371, 9.586, 10.151], [10.22, 9.441, 14.081], [9.484, 1.858, 15.102], [8.03, 8.326, 7.785], [4.994, 5.413, 10.184], [1.516, 6.285, 6.367], [2.322, 1.806, 11.725], [8.569, 1.221, 13.912], [4.183, 9.732, 8.284], [6.304, 0.425, 12.258], [0.881, 2.665, 6.152], [4.234, 6.1, 6.229], [9.346, 8.246, 10.478], [3.113, 7.928, 13.711], [3.953, 10.439, 10.493], [3.363, 5.638, 10.121], [3.01, 3.944, 6.759], [10.464, 6.344, 6.908], [6.355, 4.455, 5.544], [4.367, 0.51, 7.322], [0.261, 2.995, 10.608], [0.835, 0.495, 9.812], [6.006, 6.406, 9.345], [2.219, 2.569, 7.07], [7.271, 3.165, 5.958], [0.426, 2.015, 9.307], [5.015, 7.708, 9.325], [9.401, 7.14, 5.902], [5.075, 1.674, 8.224], [6.158, 9.328, 17.348], [9.162, 10.156, 23.258], [6.482, 7.061, 15.332], [10.046, 8.125, 13.106], [5.661, 8.692, 21.864], [9.096, 6.724, 19.447], [2.161, 0.915, 21.678], [2.162, 3.44, 21.866], [7.412, 0.949, 23.633], [5.742, 8.733, 19.237], [1.858, 2.208, 18.113], [1.395, 10.474, 16.815], [7.41, 7.574, 22.154], [3.91, 6.2, 23.625], [9.527, 9.235, 15.596], [2.684, 9.051, 15.292], [2.162, 10.157, 23.259], [3.913, 9.008, 23.685], [9.16, 0.909, 21.675], [3.537, 3.538, 18.413], [0.113, 2.492, 20.054], [9.753, 3.36, 17.638], [9.092, 8.634, 18.578], [5.715, 6.745, 18.138], [6.05, 3.229, 16.538], [3.912, 0.95, 23.629], [2.162, 8.69, 21.867], [4.156, 10.253, 15.751], [5.662, 6.166, 21.672], [2.327, 0.756, 19.393], [3.911, 2.325, 22.158], [9.161, 3.435, 21.869], [5.662, 4.909, 23.254], [7.408, 3.759, 23.684], [3.91, 7.576, 22.156], [0.413, 1.785, 16.573], [7.41, 9.008, 23.681], [7.828, 10.166, 16.479], [4.048, 7.746, 20.074], [0.413, 3.756, 23.684], [7.953, 2.037, 19.778], [5.662, 10.158, 23.258], [9.163, 8.687, 21.866], [0.409, 6.198, 23.634], [8.966, 0.158, 19.671], [3.575, 2.288, 19.995], [9.165, 6.159, 21.673], [2.405, 6.65, 19.522], [2.156, 6.164, 21.675], [3.912, 3.759, 23.684], [8.218, 4.782, 19.551], [0.381, 8.95, 17.611], [0.411, 7.57, 22.159], [4.628, 4.797, 16.481], [5.908, 5.377, 19.643], [9.713, 6.164, 17.656], [0.412, 9.006, 23.686], [7.411, 6.2, 23.625], [3.879, 5.136, 19.72], [2.161, 4.908, 23.257], [7.41, 2.322, 22.159], [0.445, 7.085, 20.086], [9.76, 4.877, 15.114], [0.412, 2.322, 22.158], [5.661, 3.442, 21.864], [7.181, 7.243, 20.043], [5.65, 3.705, 18.65], [3.711, 7.272, 16.256], [5.664, 0.916, 21.677], [9.162, 4.907, 23.258], [0.409, 0.947, 23.63], [9.473, 0.075, 13.184], [7.447, 4.613, 16.772], [2.228, 6.254, 16.318], [9.151, 4.826, 16.675], [4.867, 8.574, 11.991], [4.26, 2.174, 17.055], [7.172, 9.902, 19.881], [9.158, 3.251, 19.4], [0.562, 10.208, 19.459], [1.239, 9.894, 14.259], [2.038, 8.154, 18.333], [2.265, 0.255, 10.889], [6.546, 1.249, 17.05], [5.325, 6.436, 16.399], [2.17, 5.336, 17.831], [6.002, 3.124, 14.593], [4.897, 0.451, 17.164], [4.137, 10.321, 18.703], [8.062, 2.178, 12.665], [6.821, 6.524, 13.503], [7.426, 0.37, 14.713], [10.087, 5.278, 13.356], [1.632, 2.751, 15.357]]}, "structure_after_r2SCAN": {"cell_angstrom": [10.5, 10.5, 29.0], "elements": "O Si O O O O O O O O O O O Si Si Si O O Si Si O O O O Si Si O Si Si O Si O Si O O O O Si O Si Si O O O Si O O O O O Si O O O O O O O Si O Si O Si O O Si Si Si Si O O O O Hf O O O Hf O O O Hf O O Hf O O Hf Hf O O Hf O O O O Hf O O O O Hf Hf O Hf O Hf Hf O Hf O O O Hf O O Hf O O Hf O O O Hf Hf O Hf O O O O Hf Hf O O Hf O O O O O Hf O O O Ge Ge O O O Ge O O O Ge O Ge O O Ge O O Mg O Mg O", "tags": "1001100011101111001100100000111001101100011111010110100111100001110011001211212221112211222111111221212222212112122211212211211122122112211122211111111111111111111111", "positions_angstrom": [[1.13, 8.082, 15.778], [8.002, 7.991, 6.2], [7.133, 3.147, 7.571], [7.622, 6.715, 9.644], [2.622, 4.364, 10.713], [8.863, 3.274, 5.664], [6.727, 7.056, 5.814], [1.797, 2.548, 8.65], [8.609, 6.29, 12.362], [3.52, 3.761, 13.439], [3.03, 6.899, 11.117], [3.029, 1.208, 6.736], [9.182, 1.111, 17.371], [6.332, 9.582, 11.656], [1.628, 3.331, 11.431], [2.145, 4.194, 14.126], [7.755, 9.486, 5.539], [6.931, 1.698, 5.314], [5.131, 3.984, 13.202], [3.27, 8.235, 12.0], [6.109, 5.636, 7.946], [7.339, 0.576, 7.675], [7.384, 8.508, 12.29], [2.779, 5.827, 8.552], [5.842, 5.8, 6.359], [6.678, 1.872, 8.442], [9.803, 2.257, 8.119], [6.895, 0.259, 6.116], [4.848, 9.376, 9.68], [2.144, 5.744, 14.573], [8.907, 7.825, 11.949], [10.271, 7.116, 8.332], [10.006, 3.238, 6.801], [2.108, 9.251, 11.464], [5.494, 5.497, 12.975], [5.298, 10.439, 6.118], [5.514, 3.04, 11.906], [6.744, 2.07, 11.619], [10.113, 4.796, 7.246], [2.876, 5.554, 6.952], [8.895, 7.682, 8.99], [7.077, 2.046, 10.015], [1.053, 4.052, 12.823], [6.402, 9.783, 10.049], [10.18, 9.728, 13.905], [9.629, 2.395, 14.734], [8.03, 8.326, 7.785], [5.004, 5.452, 10.152], [1.516, 6.285, 6.367], [2.263, 1.867, 11.73], [8.628, 1.573, 13.768], [4.183, 9.732, 8.284], [6.438, 0.568, 12.228], [0.881, 2.665, 6.152], [4.234, 6.1, 6.229], [9.34, 8.303, 10.438], [3.251, 8.261, 13.582], [3.961, 10.673, 10.404], [3.382, 5.66, 10.099], [3.01, 3.944, 6.759], [10.464, 6.344, 6.908], [6.355, 4.455, 5.544], [4.367, 0.51, 7.322], [0.24, 3.079, 10.571], [0.786, 0.549, 9.822], [6.026, 6.444, 9.326], [2.219, 2.569, 7.07], [7.271, 3.165, 5.958], [0.408, 2.054, 9.302], [5.111, 7.782, 9.3], [9.401, 7.14, 5.902], [5.075, 1.674, 8.224], [6.011, 9.691, 17.112], [9.047, 10.677, 22.992], [6.383, 7.413, 15.127], [9.954, 8.375, 13.039], [5.547, 9.213, 21.599], [8.967, 7.249, 19.154], [2.047, 1.436, 21.412], [2.048, 3.961, 21.6], [7.298, 1.47, 23.368], [5.635, 9.19, 19.006], [1.777, 2.63, 17.923], [1.299, 10.906, 16.52], [7.296, 8.094, 21.888], [3.795, 6.721, 23.36], [9.504, 9.629, 15.434], [2.663, 9.424, 15.075], [2.047, 10.678, 22.993], [3.798, 9.529, 23.42], [9.045, 1.43, 21.409], [3.439, 3.989, 18.136], [0.011, 3.03, 19.809], [9.696, 3.852, 17.407], [8.94, 9.154, 18.211], [5.642, 7.146, 17.913], [6.026, 3.589, 16.4], [3.797, 1.471, 23.363], [2.047, 9.211, 21.601], [4.08, 10.684, 15.529], [5.548, 6.687, 21.407], [2.26, 1.208, 19.207], [3.797, 2.846, 21.893], [9.047, 3.956, 21.604], [5.547, 5.43, 22.989], [7.294, 4.28, 23.418], [3.796, 8.097, 21.89], [0.374, 2.241, 16.388], [7.296, 9.528, 23.415], [7.781, 10.493, 16.403], [3.944, 8.202, 19.816], [0.298, 4.278, 23.418], [7.861, 2.561, 19.51], [5.548, 10.679, 22.992], [9.049, 9.208, 21.6], [0.294, 6.719, 23.368], [8.87, 0.69, 19.416], [3.498, 2.761, 19.753], [9.05, 6.68, 21.408], [2.291, 7.12, 19.244], [2.041, 6.685, 21.41], [3.798, 4.28, 23.418], [8.129, 5.299, 19.284], [0.315, 9.398, 17.347], [0.296, 8.091, 21.894], [4.556, 5.146, 16.292], [5.786, 5.828, 19.428], [9.578, 6.668, 17.375], [0.298, 9.527, 23.42], [7.296, 6.722, 23.36], [3.761, 5.598, 19.442], [2.047, 5.429, 22.992], [7.296, 2.843, 21.894], [0.317, 7.612, 19.787], [9.839, 5.279, 14.888], [0.297, 2.842, 21.892], [5.547, 3.963, 21.598], [7.075, 7.758, 19.793], [5.581, 4.156, 18.449], [3.627, 7.649, 16.103], [5.55, 1.437, 21.411], [9.047, 5.428, 22.992], [0.295, 1.468, 23.364], [9.419, 0.37, 13.021], [7.42, 4.989, 16.428], [2.124, 6.648, 16.04], [9.117, 5.29, 16.402], [4.858, 8.769, 11.674], [4.19, 2.583, 16.86], [7.089, 10.409, 19.573], [9.064, 3.776, 19.137], [0.452, 10.704, 19.194], [1.218, 10.164, 13.973], [1.989, 8.639, 18.077], [2.274, 0.358, 10.816], [6.47, 1.61, 16.928], [5.221, 6.801, 16.196], [2.027, 5.773, 17.573], [5.918, 3.348, 14.471], [4.81, 0.866, 16.95], [4.037, 10.767, 18.495], [8.059, 2.545, 12.542], [6.808, 6.726, 13.392], [7.512, 0.842, 14.68], [9.6, 4.733, 13.107], [1.672, 3.256, 15.318]]}, "run_times": ["melt and quench of 2 cells with the learned potential PET-MAD, 64 runs (166 atoms): 1,960 to 6,501 s each on 4 vCPUs (AMD EPYC, Intel Xeon).", "r²SCAN relaxation, 128 runs (166 atoms): 92 to 930 s each on 16 vCPUs (AMD EPYC, Intel Xeon).", "HSE06 single point, 4 runs (166 atoms): 463 to 975 s each on 16 vCPUs (AMD EPYC, Intel Xeon)."]}